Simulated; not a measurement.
{"material": "amorphous SiO₂/largely crystalline HfO₂ with an oxide layer of 50% Li and 50% P", "family": "dipole layers between amorphous silica and largely crystalline hafnia", "design": {"dopant": "Li", "codopant": "P", "share": 50}, "added_cations_1e14_per_cm2": {"Li": 3.63, "P": 3.63}, "method": "Learned potentials made this structure. NEP89 quenched the two films, and PET-MAD relaxed them, and then, with every mass set to 25 u, melted the middle of the stack at 5000 K, held it at 3200 K for 4.5 ps, cooled it to 1400 K in 9 ps and then to 100 K, and relaxed it. r²SCAN at 500 eV (PAW, Γ point, dipole correction) then relaxed it for up to 12 steps, towards 0.12 eV/Å. Atoms tagged 0 stayed where the potentials put them, and those tagged 2 moved as one body. The undoped stacks' and crystalline oxides' values were calculated beforehand in the DFT code, with the same PAW files. A threshold shift is the vacuum step of a blank, which is the same stack with a layer of HfO₂, less this stack's. In trials with P alone, no chain of bonds joined the silica to the hafnia in 3 of 16 cells. The shift of such a cell is that of two separate faces with the oxide between them, and not of a bonded gate stack.", "check_against_measurements": "This method missed its check: for six elements, differences between mean shifts were 0.32 V off, where 0.25 was allowed and predicting no change gives 0.44. That supports a large change's direction, and not its size. The other quantities are unchecked. No measured shift was compared for Li. No measured shift was compared for P.", "limits": "There is no silicon channel, gate metal or fixed charge, and the layer was put at the interface by hand. The potentials have no explicit long-range electrostatics. PET-MAD's energies favour large dipoles more than r²SCAN's do, so it probably exaggerates differences between layers. The slab's free faces can set its gap. The melt's height is fixed by an assumed volume for each oxide, which the added thickness mostly repeats.", "note": "This is one small glass. Its step scatters from glass to glass by 0.6 to 1.2 V, depending on the layer, so only the mean of many is a prediction. A state's shares are as the DFT code divides it among the atoms, and another division would give other shares.", "zero_of_the_shifts": "The blank only adds HfO₂ to HfO₂, which should shift nothing, yet its vacuum step lies 0.26 ± 0.05 V from that of the stack with no layer, for an unknown cause. So the zero of these shifts is unsure by about that much, and those from the blank were mostly more negative than the measured ones.", "threshold_shift_of_all_cells_V": {"mean": -0.717, "standard_error": 0.1, "cells": 127, "mean_from_the_stack_with_no_layer": -0.445}, "r2SCAN": {"vacuum_step_hafnia_less_silica_eV": 0.581, "slab_gap_eV": 3.629, "highest_filled_state_shares": {"O": 0.95, "Si": 0.0, "Hf": 0.05, "Li": 0.0, "P": 0.0}, "lowest_empty_state_shares": {"O": 0.71, "Si": 0.26, "Hf": 0.02, "Li": 0.0, "P": 0.01}, "threshold_shift_V": -2.225, "largest_force_left_eV_per_angstrom": 0.256, "dopants": {"Li": {"effective_coordination_number": 3.03, "oxygen_bond_angstrom": 1.917, "share_of_its_oxygens_on_Si": 0.0, "share_of_its_oxygens_on_Hf": 0.8}, "P": {"effective_coordination_number": 3.85, "oxygen_bond_angstrom": 1.54, "share_of_its_oxygens_on_Si": 0.2, "share_of_its_oxygens_on_Hf": 0.6}}, "Si_O_Si_bridges": 46, "oxygens_on_one_Si": 4, "O_O_bonds": 0}, "structure_from_the_learned_potentials": {"cell_angstrom": [10.5, 10.5, 29.0], "elements": "O O O O O O Si Si Si O O O Si O Si Si Si Si O O O O O Si O O O Si O O Si O O O Si O O O Si O O Si O O O O O Si Si O Si O O O O O Si O O Si O Si O Si Si Si O O Si O O O O Hf Hf O Hf Hf O O Hf O O O Hf O O O O O O O Hf O Hf O O O O O Hf Hf O O O Hf Hf Hf O Hf O Hf O O O Hf O Hf O O O O O Hf O O O O O Hf O O Hf O Hf O O O Hf O O Hf Hf O O O Li O O O P O P Li O P O O P O O Li O Li", "tags": "11001100000011010001100001110101101101101100000100001011100001010101011112222112122221212122212121222122211211112112121221211112221211111111221211111111111111111111", "positions_angstrom": [[2.203, 7.484, 12.992], [3.856, 5.042, 10.724], [2.245, 6.961, 6.007], [9.739, 0.756, 5.221], [0.004, 1.433, 10.654], [7.142, 10.24, 9.997], [4.377, 3.445, 6.789], [8.325, 4.834, 6.569], [2.793, 5.748, 6.936], [3.972, 4.904, 6.157], [1.731, 2.239, 8.859], [9.006, 8.667, 5.549], [4.901, 10.294, 12.199], [4.396, 8.912, 12.788], [6.05, 4.673, 8.797], [7.584, 0.347, 11.411], [5.438, 9.182, 6.625], [8.047, 7.608, 6.346], [8.058, 1.578, 6.992], [2.36, 2.18, 11.372], [3.666, 7.573, 10.675], [2.16, 9.079, 7.758], [0.265, 2.458, 6.797], [9.608, 6.411, 8.58], [4.755, 3.789, 8.349], [6.968, 3.882, 9.859], [4.495, 6.313, 12.9], [10.475, 10.39, 11.106], [3.973, 8.956, 5.95], [6.154, 4.374, 12.276], [6.451, 1.424, 6.869], [7.593, 1.975, 11.495], [3.75, 3.694, 12.979], [10.213, 9.863, 7.428], [10.108, 4.949, 11.236], [0.598, 3.982, 10.438], [1.187, 9.284, 5.35], [5.644, 6.146, 9.343], [3.763, 2.324, 12.104], [9.506, 5.06, 7.682], [9.524, 6.03, 10.193], [4.558, 4.879, 12.213], [5.422, 9.258, 8.268], [1.712, 4.614, 7.408], [3.032, 2.526, 6.675], [6.487, 8.022, 6.219], [5.645, 2.652, 6.157], [4.063, 6.343, 9.699], [9.346, 2.083, 6.131], [3.34, 6.514, 8.248], [2.411, 8.58, 6.222], [6.914, 4.845, 7.416], [6.496, 10.468, 12.575], [8.411, 7.38, 7.955], [0.544, 9.458, 9.924], [8.972, 10.08, 11.571], [1.186, 2.477, 10.338], [0.404, 7.352, 8.351], [8.251, 6.157, 5.632], [1.647, 2.975, 7.43], [6.047, 0.08, 6.066], [3.645, 7.577, 12.318], [5.942, 1.275, 8.402], [6.515, 3.146, 11.216], [10.173, 9.781, 5.807], [5.708, 10.441, 9.302], [8.738, 3.546, 5.648], [4.677, 10.396, 10.571], [0.667, 8.96, 8.372], [5.032, 2.479, 11.068], [0.736, 10.178, 12.543], [4.079, 0.982, 12.935], [6.89, 9.206, 15.109], [2.036, 4.509, 22.247], [9.033, 4.502, 22.253], [0.284, 0.367, 21.955], [0.289, 7.092, 23.348], [7.207, 8.115, 19.689], [5.537, 7.052, 19.729], [7.287, 5.618, 21.968], [9.852, 7.404, 17.608], [7.287, 0.368, 21.962], [5.538, 5.948, 23.779], [0.268, 3.089, 21.764], [3.785, 1.839, 23.348], [10.152, 9.302, 17.709], [2.034, 0.699, 23.765], [5.731, 7.352, 16.475], [5.533, 3.137, 23.732], [4.146, 1.428, 18.746], [2.044, 8.392, 23.711], [3.803, 8.341, 21.76], [0.28, 1.84, 23.347], [7.798, 3.859, 17.607], [3.794, 7.094, 23.348], [0.258, 4.09, 17.622], [9.04, 8.389, 23.725], [9.105, 5.07, 14.623], [2.04, 5.952, 23.771], [2.028, 3.139, 23.714], [5.539, 9.754, 22.243], [8.863, 0.132, 18.511], [9.036, 0.694, 23.773], [3.789, 0.368, 21.953], [5.544, 8.39, 23.723], [5.638, 0.347, 18.146], [7.485, 0.826, 15.178], [5.539, 4.503, 22.256], [8.871, 9.55, 20.171], [3.622, 3.196, 19.477], [1.879, 2.101, 19.693], [7.381, 3.316, 19.52], [5.531, 0.694, 23.771], [3.51, 8.039, 15.527], [1.985, 4.64, 19.939], [7.283, 1.84, 23.355], [5.924, 0.94, 16.299], [9.035, 9.753, 22.246], [2.272, 9.372, 20.068], [9.042, 5.947, 23.777], [3.793, 3.09, 21.767], [0.083, 3.167, 14.156], [3.791, 5.616, 21.963], [1.602, 7.86, 14.823], [0.903, 6.604, 16.175], [5.549, 3.962, 20.011], [7.708, 2.776, 14.84], [9.027, 3.137, 23.731], [7.281, 3.087, 21.77], [2.037, 9.758, 22.24], [9.026, 4.282, 20.184], [0.286, 5.615, 21.962], [3.961, 8.262, 19.712], [10.18, 8.307, 13.917], [0.298, 3.258, 19.641], [7.216, 9.415, 18.092], [1.166, 9.859, 14.938], [5.404, 9.629, 20.061], [1.832, 5.398, 17.902], [6.897, 6.78, 14.288], [0.283, 8.34, 21.762], [7.292, 7.094, 23.354], [9.049, 3.268, 16.322], [7.293, 8.338, 21.765], [4.356, 9.141, 17.655], [8.286, 7.415, 16.168], [7.098, 4.783, 14.132], [7.071, 1.398, 19.037], [8.807, 1.27, 16.618], [3.344, 4.152, 17.779], [0.001, 9.833, 13.917], [9.311, 0.2, 14.162], [9.92, 4.346, 13.553], [0.629, 8.428, 19.946], [9.019, 4.118, 12.206], [4.281, 7.848, 16.818], [8.531, 6.917, 18.945], [0.326, 5.397, 12.704], [6.968, 7.738, 15.443], [9.567, 1.85, 19.161], [3.541, 6.923, 17.79], [2.479, 0.497, 19.209], [0.872, 6.908, 18.802], [8.93, 6.938, 14.341]]}, "structure_after_r2SCAN": {"cell_angstrom": [10.5, 10.5, 29.0], "elements": "O O O O O O Si Si Si O O O Si O Si Si Si Si O O O O O Si O O O Si O O Si O O O Si O O O Si O O Si O O O O O Si Si O Si O O O O O Si O O Si O Si O Si Si Si O O Si O O O O Hf Hf O Hf Hf O O Hf O O O Hf O O O O O O O Hf O Hf O O O O O Hf Hf O O O Hf Hf Hf O Hf O Hf O O O Hf O Hf O O O O O Hf O O O O O Hf O O Hf O Hf O O O Hf O O Hf Hf O O O Li O O O P O P Li O P O O P O O Li O Li", "tags": "11001100000011010001100001110101101101101100000100001011100001010101011112222112122221212122212121222122211211112112121221211112221211111111221211111111111111111111", "positions_angstrom": [[2.269, 7.771, 13.121], [3.844, 4.986, 10.71], [2.245, 6.961, 6.007], [9.739, 0.756, 5.221], [-0.048, 1.495, 10.54], [7.2, 10.315, 9.955], [4.377, 3.445, 6.789], [8.325, 4.834, 6.569], [2.793, 5.748, 6.936], [3.972, 4.904, 6.157], [1.731, 2.239, 8.859], [9.006, 8.667, 5.549], [4.963, 10.241, 12.164], [4.619, 8.799, 12.708], [6.05, 4.673, 8.797], [7.643, 0.4, 11.388], [5.438, 9.182, 6.625], [8.047, 7.608, 6.346], [8.058, 1.578, 6.992], [2.37, 2.135, 11.336], [3.578, 7.502, 10.717], [2.16, 9.079, 7.758], [0.265, 2.458, 6.797], [9.608, 6.411, 8.58], [4.755, 3.789, 8.349], [6.964, 3.858, 9.837], [4.362, 6.232, 12.943], [10.492, 10.467, 11.049], [3.973, 8.956, 5.95], [6.122, 4.393, 12.228], [6.451, 1.424, 6.869], [7.652, 2.034, 11.519], [3.752, 3.604, 12.963], [10.213, 9.863, 7.428], [10.2, 5.014, 11.252], [0.659, 4.022, 10.44], [1.187, 9.284, 5.35], [5.621, 6.137, 9.351], [3.773, 2.243, 12.087], [9.506, 5.06, 7.682], [9.54, 6.026, 10.17], [4.519, 4.825, 12.22], [5.422, 9.258, 8.268], [1.712, 4.614, 7.408], [3.032, 2.526, 6.675], [6.487, 8.022, 6.219], [5.645, 2.652, 6.157], [4.035, 6.311, 9.723], [9.346, 2.083, 6.131], [3.34, 6.514, 8.248], [2.411, 8.58, 6.222], [6.914, 4.845, 7.416], [6.533, 10.507, 12.496], [8.411, 7.38, 7.955], [0.572, 9.49, 9.904], [9.012, 10.084, 11.534], [1.189, 2.502, 10.334], [0.404, 7.352, 8.351], [8.251, 6.157, 5.632], [1.647, 2.975, 7.43], [6.047, 0.08, 6.066], [3.651, 7.573, 12.366], [5.942, 1.275, 8.402], [6.519, 3.157, 11.22], [10.173, 9.781, 5.807], [5.74, 10.438, 9.3], [8.738, 3.546, 5.648], [4.701, 10.339, 10.54], [0.667, 8.96, 8.372], [5.07, 2.406, 11.078], [0.817, 10.441, 12.448], [4.056, 0.873, 12.889], [7.011, 9.825, 15.098], [2.153, 5.275, 22.2], [9.15, 5.269, 22.206], [0.401, 1.133, 21.908], [0.406, 7.858, 23.301], [7.31, 8.856, 19.668], [5.638, 7.82, 19.678], [7.404, 6.384, 21.921], [9.919, 7.938, 17.607], [7.404, 1.135, 21.915], [5.655, 6.715, 23.732], [0.385, 3.855, 21.717], [3.902, 2.605, 23.301], [10.278, 9.824, 17.688], [2.151, 1.465, 23.718], [5.779, 8.084, 16.528], [5.65, 3.903, 23.685], [4.376, 2.21, 18.711], [2.161, 9.158, 23.664], [3.92, 9.107, 21.712], [0.397, 2.607, 23.3], [8.01, 4.515, 17.534], [3.911, 7.86, 23.3], [0.442, 4.844, 17.6], [9.157, 9.156, 23.678], [9.125, 5.832, 14.353], [2.157, 6.718, 23.724], [2.144, 3.905, 23.667], [5.656, 10.52, 22.196], [9.09, 0.767, 18.418], [9.153, 1.46, 23.726], [3.905, 1.135, 21.906], [5.661, 9.157, 23.676], [5.871, 1.116, 18.129], [7.583, 1.474, 15.084], [5.656, 5.269, 22.208], [9.028, 10.322, 20.128], [3.78, 3.924, 19.469], [2.055, 2.775, 19.715], [7.454, 4.1, 19.449], [5.647, 1.46, 23.723], [3.587, 8.821, 15.518], [2.082, 5.319, 19.907], [7.4, 2.606, 23.308], [6.053, 1.628, 16.248], [9.152, 10.519, 22.198], [2.384, 10.133, 19.992], [9.159, 6.713, 23.73], [3.91, 3.856, 21.719], [0.161, 3.872, 14.532], [3.908, 6.382, 21.916], [1.686, 8.467, 14.856], [1.059, 7.236, 16.203], [5.655, 4.765, 19.972], [7.965, 3.395, 14.928], [9.143, 3.903, 23.683], [7.398, 3.853, 21.722], [2.154, 10.524, 22.192], [9.172, 4.858, 20.108], [0.402, 6.381, 21.915], [4.074, 9.05, 19.687], [10.233, 8.849, 14.014], [0.487, 3.923, 19.588], [7.378, 10.141, 18.06], [1.226, 10.506, 14.853], [5.547, 10.402, 20.01], [1.991, 6.13, 17.906], [6.827, 7.373, 14.35], [0.4, 9.106, 21.715], [7.408, 7.86, 23.307], [9.405, 3.615, 16.578], [7.41, 9.104, 21.717], [4.481, 9.958, 17.617], [8.329, 7.976, 16.168], [7.292, 5.27, 14.64], [7.373, 2.158, 18.995], [8.906, 1.592, 16.477], [3.527, 4.916, 17.784], [0.062, 10.36, 13.861], [9.397, 0.788, 13.916], [9.973, 4.842, 13.625], [0.739, 9.151, 19.88], [9.172, 4.248, 12.311], [4.354, 8.654, 16.816], [8.598, 7.588, 18.98], [0.47, 5.629, 12.596], [7.016, 8.362, 15.47], [10.0, 2.607, 18.413], [3.586, 7.758, 17.793], [2.713, 1.236, 19.131], [0.94, 7.557, 18.833], [8.833, 7.602, 14.144]]}, "run_times": ["melt and quench of 2 cells with the learned potential PET-MAD, 64 runs (164 atoms): 2,331 to 5,961 s each on 4 vCPUs (AMD EPYC, Intel Xeon).", "r²SCAN relaxation, 128 runs (164 atoms): 110 to 1,378 s each on 16 vCPUs (AMD EPYC, Intel Xeon).", "HSE06 single point, 4 runs (164 atoms): 411 to 694 s each on 16 vCPUs (AMD EPYC, Intel Xeon)."]}